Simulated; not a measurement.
{"material": "amorphous SiO₂/largely crystalline HfO₂ with an oxide layer of 75% Ti and 25% Sn", "family": "dipole layers between amorphous silica and largely crystalline hafnia", "design": {"dopant": "Sn", "codopant": "Ti", "share": 75}, "added_cations_1e14_per_cm2": {"Sn": 1.81, "Ti": 5.44}, "method": "Learned potentials made this structure. NEP89 quenched the two films, and PET-MAD relaxed them, and then, with every mass set to 25 u, melted the middle of the stack at 5000 K, held it at 3200 K for 4.5 ps, cooled it to 1400 K in 9 ps and then to 100 K, and relaxed it. r²SCAN at 500 eV (PAW, Γ point, dipole correction) then relaxed it for up to 12 steps, towards 0.12 eV/Å. Atoms tagged 0 stayed where the potentials put them, and those tagged 2 moved as one body. The undoped stacks' and crystalline oxides' values were calculated beforehand in the DFT code, with the same PAW files. A threshold shift is the vacuum step of a blank, which is the same stack with a layer of HfO₂, less this stack's.", "check_against_measurements": "This method missed its check: for six elements, differences between mean shifts were 0.32 V off, where 0.25 was allowed and predicting no change gives 0.44. That supports a large change's direction, and not its size. The other quantities are unchecked. No measured shift was compared for Sn. Measured with Ti alone, in other stacks: about +0.25 V for 1 nm of its oxide (Maeng et al., Applied Physics Letters 96, 082905, 2010).", "limits": "There is no silicon channel, gate metal or fixed charge, and the layer was put at the interface by hand. The potentials have no explicit long-range electrostatics. PET-MAD's energies favour large dipoles more than r²SCAN's do, so it probably exaggerates differences between layers. The slab's free faces can set its gap. The melt's height is fixed by an assumed volume for each oxide, which the added thickness mostly repeats.", "note": "This is one small glass. Its step scatters from glass to glass by 0.6 to 1.2 V, depending on the layer, so only the mean of many is a prediction. A state's shares are as the DFT code divides it among the atoms, and another division would give other shares.", "zero_of_the_shifts": "The blank only adds HfO₂ to HfO₂, which should shift nothing, yet its vacuum step lies 0.26 ± 0.05 V from that of the stack with no layer, for an unknown cause. So the zero of these shifts is unsure by about that much, and those from the blank were mostly more negative than the measured ones. This layer's mean shift is negative from the blank and positive from the stack with no layer, so the calculation doesn't show which way it moves a threshold.", "threshold_shift_of_all_cells_V": {"mean": -0.15, "standard_error": 0.065, "cells": 123, "mean_from_the_stack_with_no_layer": 0.126}, "r2SCAN": {"vacuum_step_hafnia_less_silica_eV": -1.379, "slab_gap_eV": 3.375, "highest_filled_state_shares": {"Si": 0.0, "O": 0.95, "Hf": 0.05, "Sn": 0.0, "Ti": 0.0}, "lowest_empty_state_shares": {"Si": 0.01, "O": 0.24, "Hf": 0.02, "Sn": 0.05, "Ti": 0.68}, "threshold_shift_V": -0.147, "largest_force_left_eV_per_angstrom": 0.213, "dopants": {"Sn": {"effective_coordination_number": 4.89, "oxygen_bond_angstrom": 1.999, "share_of_its_oxygens_on_Si": 0.4, "share_of_its_oxygens_on_Hf": 0.3}, "Ti": {"effective_coordination_number": 4.22, "oxygen_bond_angstrom": 1.865, "share_of_its_oxygens_on_Si": 0.36, "share_of_its_oxygens_on_Hf": 0.52}}, "Si_O_Si_bridges": 39, "oxygens_on_one_Si": 19, "O_O_bonds": 0}, "structure_from_the_learned_potentials": {"cell_angstrom": [10.5, 10.5, 29.0], "elements": "Si Si O O Si O Si O Si Si O O O O O O Si O O Si O O Si O O O O O Si O O O O Si O O Si Si O O Si O Si Si O O Si Si O O O O O O Si O O O O O O O Si O O Si O Si Si O O Si O O O Hf Hf O Hf Hf O Hf Hf O O O O O O Hf O O O O O O O O O Hf Hf O O O Hf Hf O O O Hf O O O O Hf O Hf O O Hf Hf O Hf Hf Hf Hf O O O O O Hf O Hf O O O O O Hf O O O Hf O Sn O O Ti O O O O Sn Ti Ti O O O Ti Ti O Ti O O O O O", "tags": "101011110001111000100001101100000001100111100011101010011100011000010001112212221112122122111221222121121112122221211122121121211122221121211122111111111111111111111111", "positions_angstrom": [[1.256, 4.412, 13.99], [3.743, 7.962, 6.188], [1.366, 3.395, 12.734], [6.683, 7.696, 8.083], [9.197, 8.566, 12.184], [1.295, 7.779, 9.552], [4.335, 8.776, 13.408], [2.726, 5.613, 9.262], [7.82, 4.75, 7.241], [2.595, 2.684, 7.517], [5.491, 1.182, 6.354], [9.74, 9.646, 15.945], [8.224, 7.342, 12.517], [7.293, 3.294, 13.927], [5.906, 9.706, 10.324], [7.615, 5.301, 8.759], [2.109, 6.927, 8.497], [10.08, 1.79, 8.354], [6.039, 7.019, 10.443], [6.416, 6.373, 8.967], [4.412, 10.348, 8.316], [3.906, 3.559, 7.836], [4.159, 0.345, 6.78], [9.582, 8.463, 10.621], [2.675, 8.78, 13.935], [9.396, 4.462, 7.078], [4.848, 3.194, 12.746], [4.446, 1.4, 10.639], [6.806, 7.455, 6.471], [1.114, 6.364, 7.365], [6.284, 1.548, 8.851], [2.072, 2.208, 8.954], [2.573, 7.153, 5.336], [4.028, 4.717, 8.957], [5.128, 5.672, 8.304], [1.489, 0.927, 13.552], [0.001, 8.732, 9.364], [6.64, 1.864, 7.285], [7.368, 5.939, 6.216], [10.231, 4.519, 14.511], [9.632, 0.488, 16.83], [8.634, 10.076, 12.295], [0.638, 1.954, 12.602], [9.496, 8.738, 6.543], [3.752, 9.564, 5.888], [1.523, 3.654, 6.844], [5.2, 2.756, 11.207], [0.743, 1.333, 9.422], [4.707, 4.011, 10.276], [0.493, 5.216, 5.148], [6.068, 8.636, 12.771], [6.892, 3.44, 7.008], [0.523, 1.604, 11.006], [9.544, 8.254, 8.104], [1.056, 6.641, 5.773], [4.008, 8.408, 11.789], [8.529, 7.319, 15.171], [0.69, 10.21, 9.252], [3.296, 7.754, 7.752], [2.926, 1.389, 6.627], [8.011, 1.134, 6.888], [9.62, 2.123, 13.181], [5.824, 4.033, 13.76], [10.473, 7.84, 5.591], [5.292, 7.533, 5.855], [9.605, 1.288, 6.86], [10.063, 10.273, 6.478], [5.256, 0.484, 9.553], [0.107, 3.94, 6.14], [7.954, 8.522, 6.001], [10.096, 2.412, 5.751], [5.557, 8.38, 11.195], [0.45, 6.002, 20.263], [8.448, 9.376, 19.875], [1.799, 4.168, 22.035], [8.518, 0.667, 23.417], [8.812, 3.428, 15.276], [4.517, 7.673, 21.842], [3.272, 0.669, 23.426], [5.932, 2.419, 22.316], [5.777, 7.474, 18.24], [1.928, 9.676, 18.408], [9.618, 0.687, 19.731], [9.769, 4.172, 21.831], [0.686, 4.674, 18.037], [9.768, 0.67, 21.835], [4.568, 2.423, 23.793], [3.87, 1.578, 15.725], [4.517, 0.673, 21.839], [0.685, 5.919, 22.317], [6.774, 2.224, 16.59], [7.103, 0.609, 14.346], [4.837, 7.691, 14.569], [9.766, 7.671, 21.832], [1.798, 7.671, 22.036], [0.048, 8.339, 13.106], [9.816, 2.422, 23.791], [7.376, 9.42, 23.841], [7.375, 5.915, 23.846], [6.938, 9.316, 18.412], [5.932, 9.419, 22.319], [6.25, 4.191, 18.44], [5.406, 2.435, 20.123], [2.125, 2.42, 23.852], [9.678, 7.641, 19.692], [7.85, 1.316, 12.734], [3.163, 5.907, 19.373], [2.126, 9.42, 23.851], [0.492, 9.514, 20.128], [3.27, 7.67, 23.428], [7.047, 0.669, 22.025], [4.518, 4.177, 21.841], [1.797, 0.67, 22.038], [5.717, 9.301, 20.115], [0.685, 2.419, 22.32], [5.917, 0.666, 18.447], [7.277, 5.838, 17.819], [5.599, 5.958, 20.258], [9.817, 9.416, 23.791], [8.521, 7.666, 23.418], [10.039, 4.236, 19.595], [7.374, 2.417, 23.84], [4.409, 0.516, 19.784], [4.309, 7.61, 19.717], [0.684, 9.419, 22.32], [1.914, 6.2, 17.736], [7.048, 4.17, 22.026], [3.191, 9.302, 20.036], [2.944, 0.859, 18.598], [8.472, 2.545, 19.258], [7.044, 7.667, 22.033], [3.27, 4.169, 23.427], [9.816, 5.917, 23.788], [8.52, 4.167, 23.416], [6.281, 6.411, 16.074], [8.408, 4.67, 16.739], [4.567, 5.92, 23.803], [0.333, 2.39, 20.211], [2.124, 5.92, 23.848], [4.577, 4.322, 19.641], [3.515, 5.981, 16.474], [0.53, 7.782, 18.133], [4.569, 9.422, 23.797], [5.93, 5.917, 22.324], [2.053, 10.055, 16.274], [5.712, 0.663, 15.679], [6.756, 2.283, 11.359], [4.458, 10.304, 14.07], [9.685, 7.889, 16.331], [3.262, 8.074, 17.837], [9.7, 1.853, 16.034], [3.688, 3.635, 17.934], [8.321, 0.355, 17.814], [6.902, 7.106, 14.005], [1.325, 7.505, 14.008], [2.65, 0.19, 14.78], [6.09, 5.513, 13.213], [5.854, 9.38, 16.564], [8.598, 5.792, 19.406], [6.841, 2.352, 18.391], [4.736, 7.364, 16.458], [2.14, 3.85, 15.244], [3.667, 3.472, 16.14], [5.104, 4.007, 15.209], [0.841, 7.105, 15.75], [0.254, 0.469, 18.032], [1.781, 5.861, 13.454], [8.412, 7.789, 17.822]]}, "structure_after_r2SCAN": {"cell_angstrom": [10.5, 10.5, 29.0], "elements": "Si Si O O Si O Si O Si Si O O O O O O Si O O Si O O Si O O O O O Si O O O O Si O O Si Si O O Si O Si Si O O Si Si O O O O O O Si O O O O O O O Si O O Si O Si Si O O Si O O O Hf Hf O Hf Hf O Hf Hf O O O O O O Hf O O O O O O O O O Hf Hf O O O Hf Hf O O O Hf O O O O Hf O Hf O O Hf Hf O Hf Hf Hf Hf O O O O O Hf O Hf O O O O O Hf O O O Hf O Sn O O Ti O O O O Sn Ti Ti O O O Ti Ti O Ti O O O O O", "tags": "101011110001111000100001101100000001100111100011101010011100011000010001112212221112122122111221222121121112122221211122121121211122221121211122111111111111111111111111", "positions_angstrom": [[1.121, 4.808, 13.611], [3.743, 7.962, 6.188], [1.168, 3.791, 12.345], [6.683, 7.696, 8.083], [9.115, 8.788, 12.101], [1.291, 7.787, 9.542], [3.911, 9.001, 13.107], [2.727, 5.616, 9.254], [7.82, 4.75, 7.241], [2.595, 2.684, 7.517], [5.491, 1.182, 6.354], [9.451, 9.783, 15.564], [7.994, 7.651, 12.265], [7.136, 3.409, 13.828], [5.972, 9.742, 10.351], [7.615, 5.301, 8.759], [2.109, 6.927, 8.497], [10.08, 1.79, 8.354], [5.965, 7.036, 10.419], [6.416, 6.373, 8.967], [4.412, 10.348, 8.316], [3.906, 3.559, 7.836], [4.159, 0.345, 6.78], [9.634, 8.642, 10.602], [2.241, 9.412, 13.194], [9.396, 4.462, 7.078], [4.729, 3.193, 12.712], [4.402, 1.378, 10.616], [6.806, 7.455, 6.471], [1.114, 6.364, 7.365], [6.284, 1.548, 8.851], [2.072, 2.208, 8.954], [2.573, 7.153, 5.336], [4.028, 4.717, 8.957], [5.128, 5.672, 8.304], [1.204, 1.435, 13.473], [0.036, 8.775, 9.326], [6.64, 1.864, 7.285], [7.368, 5.939, 6.216], [10.11, 4.926, 14.167], [9.29, 0.633, 16.444], [8.599, 10.301, 12.216], [0.443, 2.343, 12.384], [9.496, 8.738, 6.543], [3.752, 9.564, 5.888], [1.523, 3.654, 6.844], [5.102, 2.756, 11.178], [0.747, 1.342, 9.382], [4.641, 4.022, 10.284], [0.493, 5.216, 5.148], [5.68, 8.528, 12.836], [6.892, 3.44, 7.008], [0.393, 1.7, 10.907], [9.544, 8.254, 8.104], [1.056, 6.641, 5.773], [3.859, 8.6, 11.466], [8.479, 7.164, 14.95], [0.763, 10.23, 9.193], [3.296, 7.754, 7.752], [2.926, 1.389, 6.627], [8.011, 1.134, 6.888], [9.427, 2.551, 12.943], [5.676, 4.151, 13.642], [10.473, 7.84, 5.591], [5.292, 7.533, 5.855], [9.605, 1.288, 6.86], [10.063, 10.273, 6.478], [5.262, 0.479, 9.549], [0.107, 3.94, 6.14], [7.954, 8.522, 6.001], [10.096, 2.412, 5.751], [5.461, 8.403, 11.134], [-0.043, 6.194, 19.906], [8.009, 9.57, 19.559], [1.296, 4.384, 21.68], [8.016, 0.882, 23.062], [8.783, 3.731, 14.939], [4.015, 7.888, 21.487], [2.769, 0.885, 23.072], [5.43, 2.634, 21.962], [5.397, 7.637, 17.882], [1.571, 9.889, 18.02], [9.201, 0.861, 19.348], [9.267, 4.387, 21.476], [0.211, 4.874, 17.644], [9.266, 0.886, 21.48], [4.065, 2.638, 23.438], [3.551, 1.845, 15.358], [4.015, 0.888, 21.484], [0.183, 6.135, 21.962], [6.198, 2.375, 16.377], [6.902, 0.692, 14.188], [3.654, 7.917, 14.373], [9.264, 7.886, 21.477], [1.296, 7.887, 21.682], [-0.193, 8.43, 13.162], [9.314, 2.637, 23.436], [6.874, 9.636, 23.486], [6.873, 6.13, 23.491], [6.555, 9.499, 18.068], [5.43, 9.635, 21.964], [5.773, 4.512, 18.072], [4.929, 2.694, 19.765], [1.623, 2.635, 23.498], [9.244, 7.84, 19.333], [7.744, 1.495, 12.665], [2.69, 6.131, 19.091], [1.624, 9.635, 23.497], [0.044, 9.723, 19.76], [2.768, 7.885, 23.074], [6.545, 0.884, 21.67], [4.015, 4.392, 21.486], [1.295, 0.885, 21.684], [5.262, 9.459, 19.762], [0.182, 2.634, 21.966], [5.72, 0.878, 18.355], [6.896, 6.085, 17.366], [5.124, 6.19, 19.933], [9.314, 9.631, 23.436], [8.019, 7.881, 23.063], [9.576, 4.425, 19.219], [6.872, 2.632, 23.485], [4.031, 0.712, 19.43], [3.895, 7.823, 19.365], [0.182, 9.634, 21.965], [1.541, 6.33, 17.404], [6.546, 4.385, 21.672], [2.75, 9.523, 19.67], [2.668, 1.018, 18.12], [8.06, 2.767, 18.843], [6.542, 7.883, 21.678], [2.768, 4.384, 23.073], [9.314, 6.132, 23.433], [8.018, 4.382, 23.061], [5.944, 6.928, 15.569], [7.965, 4.801, 16.352], [4.065, 6.136, 23.448], [-0.123, 2.588, 19.848], [1.622, 6.135, 23.493], [4.11, 4.572, 19.3], [3.294, 6.08, 16.314], [0.146, 7.945, 17.812], [4.067, 9.637, 23.443], [5.428, 6.132, 21.97], [1.765, 10.162, 15.867], [5.359, 0.86, 15.336], [6.672, 2.381, 11.273], [4.225, 10.496, 13.788], [9.507, 8.047, 16.043], [2.859, 8.247, 17.491], [9.367, 2.019, 15.674], [3.178, 3.832, 17.641], [7.989, 0.446, 17.4], [6.864, 7.137, 13.782], [1.338, 7.846, 13.852], [2.378, 0.482, 14.454], [6.012, 5.576, 12.985], [5.337, 9.654, 16.339], [8.138, 5.986, 18.971], [6.364, 2.655, 18.117], [4.242, 7.613, 16.125], [1.968, 4.195, 14.861], [3.4, 3.731, 15.858], [4.925, 4.301, 15.057], [0.761, 7.307, 15.545], [-0.095, 0.661, 17.656], [1.698, 6.244, 13.118], [8.07, 8.013, 17.44]]}, "run_times": ["melt and quench of 2 cells with the learned potential PET-MAD, 64 runs (168 atoms): 2,200 to 5,316 s each on 4 vCPUs (AMD EPYC, Intel Xeon).", "r²SCAN relaxation, 128 runs (168 atoms): 105 to 1,274 s each on 16 vCPUs (AMD EPYC, Intel Xeon).", "HSE06 single point, 4 runs (168 atoms): 670 to 1,073 s each on 16 vCPUs (AMD EPYC, Intel Xeon)."]}